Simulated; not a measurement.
{"formula": "RuPd7", "space_group": "Fm-3m", "property": "electric field gradients and quadrupole couplings", "method": {"name": "r²SCAN", "program": "our DFT code", "known_error": "In our tests on 74 crystals, none a known magnet or with a U, 83 quadrupole couplings lay typically 10% from the measured ones, but small ones can be far off, and in four salts with nearly degenerate d orbitals Fe's Mössbauer splittings were mostly 1.6 to 3 times too large."}, "notes": ["The gradients are for atoms at rest. Vzz is the tensor's principal value of largest size. A coupling is the size of eQVzz/h, for the isotope's tabulated quadrupole moment Q (Stone, IAEA, INDC(NDS)-0833, 2021). A site's number counts its element's sites in the structure's order.", "The remaining notes are on the crystal's structure and ground state.", "r²SCAN can give a metal moments that are too large, or that the real one lacks, and can choose the wrong order."], "caution": "Some of these results are doubtful; see the notes after them.", "structure": {"cell": {"a": 7.812}, "sites": [["Ru", "4a", 0, 0, 0], ["Pd", "4b", 0.5, 0.5, 0.5], ["Pd", "24d", 0, 0.25, 0.25]], "relaxed_in": "r²SCAN", "starting_structure": "a guess, made by putting other elements into a known structure and scaling its cell"}, "values": {"sites": {"Ru": {"Vzz_1e21_V_per_m2": 1.13, "asymmetry": 0.0, "isotope": "101Ru", "quadrupole_coupling_size_MHz": 12.6, "highest_NQR_line_MHz": 3.78}, "Pd1": {"Vzz_1e21_V_per_m2": 0.84, "asymmetry": 0.0, "Vzz_axis": "along ⟨100⟩", "isotope": "105Pd", "quadrupole_coupling_size_MHz": 13.3, "highest_NQR_line_MHz": 4.0}, "Pd2": {"Vzz_1e21_V_per_m2": 4.33, "asymmetry": 0.13, "Vzz_axis": "along ⟨110⟩ (towards a neighbouring Ru)", "isotope": "105Pd", "quadrupole_coupling_size_MHz": 69.1, "highest_NQR_line_MHz": 20.7}}}, "ground_state": {"method": "r²SCAN", "program": "our DFT code", "energy_above_hull_meV_per_atom": 89, "magnetic_order": "antiferromagnetic", "kind_of_order_is_decided_in_this_method": false}, "notes_on_the_results": {"notes": ["By Löwdin's projections, Pd1's d orbitals hold 9.29 electrons, and dxy + dx²−y² − (dxz + dyz)/2 − dz² is +0.02, with z along the axis of Vzz; Pd2's d orbitals hold 9.27 electrons, and dxy + dx²−y² − (dxz + dyz)/2 − dz² is +0.08, with z along the axis of Vzz. These counts move charge from anions to cations, so they compare only between sites with like neighbours, and to about 0.03 electron. A positive imbalance makes Vzz more positive, but uneven p orbitals, which aren't counted, often outweigh it.", "The structure's symmetry would allow no gradient at Pd1, but the magnetic order, or a distortion too slight to be shown, breaks that symmetry.", "The gradient at Pd1 and Pd2 is what is left of large parts that cancel. In our repeats of gradients over 0.3 × 10²¹ V/m² that passed our other checks, our DFT code's and VASP's sizes differed by over a quarter at 3 of 36 sites of Pd and 12 of 55 of Pt.", "At Ru, a coarser mesh of k-points may change the gradient by up to a quarter, or by 0.04 × 10²¹ V/m² where it is small.", "The gradients are those of the magnetic state, whose order, uneven filling of the orbitals or slight distortion can give a site a gradient or an asymmetry that the structure's symmetry forbids. Where it makes a site's atoms differ, the largest is given. Vzz runs from +4.12 to +4.33 at Pd2. An NQR line leaves out the hyperfine field of that order, which would split it.", "The remaining notes are on the crystal's structure and ground state.", "The magnetic order is undecided, since the lowest states are too close to rank with confidence.", "In its magnetic order, a distortion strains the crystal by up to 0.5%, which is averaged out in the structure that is given.", "The ground state leaves out spin–orbit coupling, which is strong on Ru, and can change or remove the moments, and with them the order and any gap."]}, "run_times": {"this_property": ["Our DFT code, r²SCAN single point with electric field gradients, 2 runs (16 atoms, spin-polarised): 52 s (392 k-points) and 71 s (768 k-points) on 16 vCPUs (AMD EPYC).", "Our DFT code, r²SCAN single point (16 atoms, 512 k-points, spin-polarised): 70 s on 16 vCPUs (AMD EPYC).", "Together these used 51 vCPU-minutes."]}}